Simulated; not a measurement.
{"formula": "La2MnC4", "space_group": "Ibam", "property": "magnetic ordering temperature, exchange couplings and magnons", "method": {"name": "r²SCAN linear response, with a classical Monte Carlo", "program": "The DFT code and UppASD 6.0.2"}, "notes": ["The spins are turned slightly, with all the electrons free to relax, and the energy is mapped on E = −Σ J e·e over pairs of unit vectors, so a positive J favours parallel spins.", "The model leaves out anisotropy, which can hold a collinear order against a small gain.", "The Curie–Weiss temperature is much rougher than an ordering temperature, and can have the wrong sign where couplings compete.", "A coupling's neighbours are the number of such pairs that an atom of its first site has, on average.", "The remaining notes are on the crystal's structure and ground state.", "r²SCAN can give a metal moments that are too large, or that the real one lacks, and can choose the wrong order."], "caution": "Some of these results are doubtful; see the notes after them.", "structure": {"cell": {"a": 7.779, "b": 10.439, "c": 5.432}, "sites": [["La", "8j", 0.1624, 0.3539, 0], ["Mn", "4a", 0, 0, 0.25], ["C", "8j", 0.1698, 0.0808, 0], ["C", "8j", 0.1644, 0.6179, 0]], "relaxed_in": "r²SCAN", "starting_structure": "a calculated one from the Open Quantum Materials Database"}, "values": {"neel_temperature_K": null, "mean_field_temperature_K": null, "curie_weiss_temperature_K": -857, "model_keeps_the_order": false, "magnon_bandwidth_meV": null, "mean_spins_with_what_they_induce_μB": {"Mn": 2.92}, "chief_couplings": [{"pair": "Mn–Mn", "distance_Å": 2.72, "neighbours": 2, "spins": "opposed", "J_meV": -51.9}, {"pair": "Mn–Mn", "distance_Å": 6.51, "neighbours": 4, "spins": "opposed", "J_meV": -13.6}, {"pair": "Mn–Mn", "distance_Å": 7.05, "neighbours": 8, "spins": "parallel", "J_meV": -4.3}, {"pair": "Mn–Mn", "distance_Å": 7.78, "neighbours": 2, "spins": "parallel", "J_meV": -9.7}, {"pair": "Mn–Mn", "distance_Å": 8.15, "neighbours": 2, "spins": "opposed", "J_meV": 9.4}, {"pair": "Mn–Mn", "distance_Å": 8.24, "neighbours": 4, "spins": "opposed", "J_meV": -9.3}]}, "ground_state": {"method": "r²SCAN", "program": "dft", "energy_above_hull_meV_per_atom": 66, "magnetic_order": "antiferromagnetic"}, "notes_on_the_results": {"notes": ["In this calculation it is a metal.", "All of one atom's couplings add up to: Mn +116 meV. In such a sum each counts as positive where it favours this order. The model fades them out between 12 and 24 Å, and each sum is of the faded ones, though the chief couplings are given whole. In the model, parallel spins lie 169 meV per spin above this order, with the structure held.", "Cooled in UppASD, the model ends in a spiral or canted state, 2.8 meV per spin below this order. That gain is 4.6% of the cooled state's energy. In that state the Mn–Mn pairs at 2.72 Å that are opposed in this order have a mean cosine of −0.84, and the Mn–Mn pairs at 8.15 Å that are opposed in this order have a mean cosine of +0.14.", "In a classical Monte Carlo (UppASD) the cooled state orders at 220 K, against 472 K in mean field. Since that state isn't the collinear order that was calculated, neither of its temperatures is given as a value. Couplings from small turns may not hold so far from the calculated order, so they suggest only that turning some spins would lower it.", "The response is on a k-mesh of 540 points, with a smearing of 0.1 eV.", "A metal's distant couplings converge slowly. In our test on 142 metals of up to 16 atoms, by the force theorem, a k-mesh 1.5 times as fine, with the couplings faded out by 36 Å, changed the mean-field temperature by a median 1%. It changed those stiffnesses and magnon speeds that we would give as values by a median 3%, and one in ten by over 14%, and it reversed the order's stability against small turns in 9 of the metals."]}, "run_times": {"this_property": ["r²SCAN single point (14 atoms, 72 k-points, spin-polarised, light settings): 31 s on 4 vCPUs (Intel Xeon).", "r²SCAN single point with exchange couplings (14 atoms, 540 k-points, spin-polarised): 6.6 min on 16 vCPUs (Intel Xeon).", "UppASD, classical Heisenberg Monte Carlo temperature scan with the model's ground state (2 spins and 526 couplings per cell, supercells of some thousands of spins): 5.3 min on 2 vCPUs (AMD EPYC).", "Together these used 2.0 vCPU-hours."]}}